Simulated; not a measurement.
{"formula": "Cs6PbCl8", "space_group": "R-3", "property": "relaxed structure and formation energy", "method": {"name": "r²SCAN+rVV10", "program": "dft"}, "notes": ["A learned potential took the relaxation's first steps, and DFT finished it. No distortion of lower symmetry was looked for, except any that an order of spins or orbitals brings, so the crystal may be unstable against one.", "The values with spin–orbit coupling rest on a further run, with no atom moved. All the others leave it out. In our tests on four compounds of Pb, formation energies lay 0.12 eV per atom below measured enthalpies on average without the coupling, and 0.03 below with it.", "The hull is built from a list of measured and predicted phases of these elements, in the same method. Most of those were relaxed by a learned potential and then loosely by DFT, which in a few left the potential's cell as it was.", "Without spin–orbit coupling, which lowers free atoms of Tl, Pb, Bi and Po, the cohesive energy is too high.", "A label such as Cl1 counts that element's sites, in the structure's order.", "The formation energy is relative to bcc Cs, fcc Pb and Cl₂ molecules.", "Our list of phases has no other structure of this formula, so none was compared.", "Without spin–orbit coupling, the gap in r²SCAN+rVV10 of a halide of Tl or Pb is typically about 10% too narrow.", "With spin–orbit coupling a gap in r²SCAN+rVV10 is usually too narrow, so it needn't be nearer the real one than the gap without."], "structure": {"cell": {"a": 9.92, "c": 20.004}, "sites": [["Cs", "18f", 0.0168, 0.4079, 0.9174], ["Pb", "3a", 0, 0, 0], ["Cl", "6c", 0, 0, 0.3437], ["Cl", "18f", 0.0081, 0.2465, 0.0811]], "relaxed_in": "r²SCAN+rVV10", "before_relaxation": {"source": "a calculated one from the Alexandria database", "space_group": "R-3", "cell": {"a": 10.159, "c": 20.488}, "sites": [["Cs", "18f", 0.0193, 0.4079, 0.9186], ["Pb", "3a", 0, 0, 0], ["Cl", "6c", 0, 0, 0.3418], ["Cl", "18f", 0.0103, 0.2397, 0.0808]]}}, "values": {"formation_energy_eV_per_atom": -2.144, "energy_above_hull_meV_per_atom": 29, "cohesive_energy_eV_per_atom": 3.36, "band_gap_eV": 4.86, "gap_is_direct": true, "least_direct_gap_eV": 4.86, "density_g_per_cm3": 3.76, "volume_Å3_per_atom": 37.88, "magnetic_order": "none", "formation_energy_with_spin_orbit_eV_per_atom": -2.124, "band_gap_with_spin_orbit_eV": 4.02, "least_direct_gap_with_spin_orbit_eV": 4.05, "dimensions_of_bonding": 3, "is_polar": false, "nearest_neighbours_Å": {"Pb–Cl": 2.9, "Cs–Cl": 3.44}, "neighbours": {"Cs": "7 Cl at 3.44 to 3.63 Å", "Pb": "6 Cl at 2.90 Å [PbCl₆ octahedron]", "Cl1": "6 Cs (3 at 3.44 and 3 at 3.48 Å)", "Cl2": "1 Pb at 2.90 Å and 5 Cs at 3.44 to 3.63 Å"}, "shortest_distances_of_other_pairs_Å": {"Cs–Cs": 3.87}, "lowest_mixture_of_other_formulas": [{"formula": "Cs4PbCl6", "space_group": "R-3c", "share_of_atoms": 0.733, "formation_energy_eV_per_atom": -2.113, "structure_is_from": "the Materials Project"}, {"formula": "CsCl", "space_group": "Pm-3m", "share_of_atoms": 0.267, "formation_energy_eV_per_atom": -2.341, "structure_is_from": "the Materials Project"}], "energy_above_that_mixture_meV_per_atom": 29}, "notes_on_the_results": {"notes": ["The relaxed crystal is itself among the listed phases, one from Alexandria.", "No moments survive from a start with parallel spins.", "The band gap is direct, at a point near k = (0, 0, 1.2). Here k is in the reciprocal axes of the conventional cell."], "on_the_method": {"known_error": "On compounds with a large volume per atom in our tests, it missed measured formation enthalpies by 0.06 eV per atom and volumes by 1.7% on average. Its competing phases and elements may have used any of our builds. Put on one zero, their energies agreed within 0.13 meV per atom in nine of ten, but about one magnetic run in fifty ended in another state."}}, "run_times": {"relaxation_and_ground_state": ["The learned potential PET-MAD, first guess at the structure, which DFT may not use (15 atoms): 13 s on 4 vCPUs (AMD EPYC).", "r²SCAN+rVV10 single point (15 atoms, 3×3×3 k-mesh, spin-polarised): 7 s on 16 vCPUs (Intel Xeon).", "r²SCAN+rVV10 single point (15 atoms, 16 k-points): 11 s on 4 vCPUs (Intel Xeon).", "r²SCAN+rVV10 relaxation, 2 runs (15 atoms): 5 s (3×3×3 k-mesh, 5 steps) and 16 s (80 k-points, 2 steps) on 16 vCPUs.", "r²SCAN+rVV10 single point with band energies, 2 runs (15 atoms, 3×3×3 k-mesh): 6 s (bands at 39 k-points) and 11 s (bands at 23 k-points) on 16 vCPUs.", "r²SCAN+rVV10+SOC single point with band energies, 2 runs (15 atoms, 16 k-points): 6 s (bands at 9 k-points) and 6 s (with a search for the band edges over many further k-points) on 16 vCPUs (AMD EPYC).", "Together these used 17 vCPU-minutes."]}}